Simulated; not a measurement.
{"formula": "Cu10Te4S13", "space_group": "Cm", "property": "point defect", "of": {"defect": "interstitial H"}, "method": {"name": "r²SCAN supercell at one k-point, searched from several starting structures in PBEsol, corrected for its size, and set against HSE06's band edges", "program": "VASP 6.6.1, with our DFT code for the band edges and the permittivity, and pydefect 0.10.1 for the correction"}, "notes": ["Charges from +1 to −1 were calculated, in a supercell of 54 atoms whose images lie 10.1 Å apart. There, at one mean-value k-point, away from Γ, VASP relaxed twelve defect structures with PBEsol, and then, with r²SCAN, the best at each charge that the defect held. A relaxation stops, often at its first step in the second functional, once it is predicted to gain under 4 meV more in the first or 8 meV in the second, and that gain is counted. One that runs out of steps may have up to 50 meV left. The size correction (after Kumagai and Oba) uses a static permittivity of 12.5 to 13.7 by axis.", "H₂ is taken as no richer than at 1000 K and 1 bar, and all else is at 0 K. Steam and hydrogen's other gaseous compounds are counted only as solids at 0 K, so in a crystal that hydrogen reduces easily the true formation energy is higher.", "The remaining notes are on the crystal's structure and ground state.", "r²SCAN puts Cu's and Ag's filled d levels too high, so such a compound's gap is typically 0.6 to 1.1 eV too narrow, and can close."], "caution": "Some of these results are doubtful; see the notes after them.", "values": {"host_band_gap_eV": 1.25, "stable_charges": [1, 0, -1], "transition_levels": [{"charges": "+1/0", "above_valence_band_eV": 0.87, "below_conduction_band_eV": 0.38}, {"charges": "0/-1", "above_valence_band_eV": 1.03, "below_conduction_band_eV": 0.22}], "formation_energy_with_fermi_level_at_valence_band_top_eV": {"+1": 0.39, "0": 1.25, "-1": 2.28}, "formation_energy_with_fermi_level_in_mid_gap_eV": 1.01, "growth_for_these_energies": {"favours_the_defect": "most", "chemical_potentials_from_elements_at_0_K_eV": {"H": -0.71}, "in_equilibrium_with": ["H₂ gas at 1000 K and 1 bar"]}, "unpaired_electrons": {"+1": 0, "0": 1, "-1": 0}, "capture_of_a_carrier": {"charge_before": 0, "captures": "hole", "zero_phonon_line_eV": 0.87, "relaxation_energy_eV": 0.13, "mean_phonon_energy_meV": 21, "huang_rhys_factor": 5.9, "classical_barrier_to_nonradiative_capture_eV": 1.09, "emission_peak_if_radiative_eV": 0.74, "emission_width_at_300_K_eV": 0.2}}, "structure": {"cell": {"a": 10.142, "b": 14.619, "c": 8.914, "beta": 124.49}, "sites": [["Cu", "2a", 0, 0, 0], ["Cu", "2a", 0.4311, 0, 0.9897], ["Cu", "4b", 0.0952, 0.3742, 0.7456], ["Cu", "4b", 0.2147, 0.2545, 0.4976], ["Cu", "4b", 0.3305, 0.1098, 0.2265], ["Cu", "4b", 0.3356, 0.3747, 0.2451], ["Te", "2a", 0.2112, 0, 0.5283], ["Te", "2a", 0.6991, 0, 0.4696], ["Te", "4b", 0.4698, 0.2646, 0.9831], ["S", "2a", 0.2286, 0, 0.02], ["S", "2a", 0.7419, 0, 0.7711], ["S", "2a", 0.9631, 0, 0.2229], ["S", "4b", 0.0781, 0.3867, 0.9921], ["S", "4b", 0.1995, 0.2363, 0.7438], ["S", "4b", 0.3419, 0.1263, 0.4807], ["S", "4b", 0.3693, 0.3747, 0.5203], ["S", "4b", 0.453, 0.2401, 0.2453]], "relaxed_in": "r²SCAN", "starting_structure": "a calculated one from the Open Quantum Materials Database"}, "ground_state": {"method": "r²SCAN", "program": "our DFT code", "energy_above_hull_meV_per_atom": 19, "magnetic_order": "none"}, "notes_on_the_results": {"notes": ["Aligned by the mean electrostatic potential, HSE06's valence-band top lies 0.63 eV below r²SCAN's, and its conduction-band bottom 0.03 eV above r²SCAN's, whose gap is 0.58 eV with the supercell's settings. These values leave out spin–orbit coupling, which narrows the ground state's gap by 0.02 eV. Unless it is said below, a deep level stays put while those edges move, so its depth changes by that edge's shift.", "At a charge of +1, it has 1 S at 1.36 Å. At a charge of 0, with one unpaired electron and 53% of the atoms' spin on one Te and one S, it has 1 S at 1.35 Å. At a charge of −1, it has 1 S at 1.34 Å.", "At a charge of 0 the defect can capture a hole from the valence-band top, which frees 0.87 eV. The atoms then move, by 3.3 amu^½ Å in mass-weighted distance, and give 0.13 eV to phonons, so the emission peaks at 0.74 eV. By the forces that set off that motion, the phonons' mean energy is 21 meV, and so the Huang–Rhys factor is 5.9. That makes the band 0.12 eV wide at half its height in the cold, and 0.20 eV at 300 K. The two states' parabolas cross 1.1 eV up, which is the classical barrier to capture without light. Any error in HSE06's gap passes into these energies. Stiff modes rule the phonons' mean energy, so the Huang–Rhys factor is a lower bound. In our tests in GaN, this method's emission peaks were 0.15 to 0.9 eV too low.", "In r²SCAN the lowest state at a charge of −1 came from the proton's own structure, and lies 0.22 eV below the best from the other starting structures. From +1 to that state the H stays bonded to S, and one Te–S bond lengthens from 2.63 to 3.38 Å.", "H is bonded at −1 as it is at +1, so it isn't a hydride there, and the two electrons are on the host.", "The charge 0 is stable by only 0.08 eV, which is within this method's error, so it may not be stable at all. Only its likeliest places were calculated, so a lower one may have been missed. Only the nearest neighbours are listed, so longer bonds may be left out."], "on_the_method": {"known_error": "This sort of defect wasn't checked systematically, but donors' levels deeper than 0.1 eV were 0.4 eV from measured ones on average, and anion vacancies' 0.6 eV; formation energies were 0.5 eV off for Schottky and Frenkel pairs, nearly all in halides, and a like calculation of neutral oxygen vacancies was 0.8 eV off."}}, "run_times": {"this_property": ["Our DFT code, HSE06 single point with band energies (27 atoms, 3×3×3 k-mesh, bands at 5 k-points): 6.3 min on 32 vCPUs (AMD EPYC).", "Our DFT code, r²SCAN single point with band energies (27 atoms, 32 k-points, bands at 4 k-points): 13 s on 16 vCPUs (AMD EPYC).", "Our DFT code, r²SCAN DFPT Γ-point phonons, permittivity and Born charges with their ground state (27 atoms, 45 k-points, 135-point k-mesh for the density and further k-points of its own for the field's response): 14 min on 16 vCPUs (AMD EPYC).", "pydefect, finite-size charge corrections, 15 runs: 2 to 3 s each on 4 vCPUs (AMD EPYC), summing to 32 s.", "Its runs, timed or not, include those on the perfect crystal, and any on an element, but not those behind its hull of competing phases."]}}